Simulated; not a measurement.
{"material": "Fm-3m Pt(111) on P-3m1 SiTe₂(0001)", "family": "joints between two conductors", "design": {"substrate": "SiTe2", "film": "Pt", "fit": 1}, "method": "One abrupt interface between two stoichiometric slabs in vacuum, at 0 K, with the film strained to the substrate. Indices are on the axes of each space group's standard setting. Each crystal was relaxed beforehand in r²SCAN+rVV10 in VASP. The learned potential PET-MAD ranked its faces and endings, and with D3 chose the arrangement, and but for magnetic metals and some other magnets set the film's thinning and inner displacements and each slab's far face, which DFT holds as they are. r²SCAN+rVV10 in our DFT code (PAW, 480 eV, dipole correction) relaxed up to 6 Å on each side of the interface, and the same atoms of each slab alone, for up to three pairs of endings. The values are those of the pair with the highest work of separation less the cost of its two cuts, which is the potential's less what the bare slabs gain in DFT.", "check_against_measurements": {"summary": "The works were compared with published values for 30 pairs. The 6 pairs of solid elements, whose values rest on estimated surface energies, were 0.27 J/m² off (root mean square), but the 24 of a metal on a carbide, nitride or boride, mostly measured as liquid drops and then raised by 28% (the median by which the solid metals' calculated surface energies exceed their liquids' measured surface tensions), were 1.3 J/m² too high on average, and their differences hardly beat predicting none (1.15 against 1.26 J/m²). The work functions of 41 faces, nearly all of elements, were 0.31 eV off, and 0.11 eV too low on average. Works between other compounds, and the distance, are unchecked. About a fifth of the library was added after this comparison: most of its magnets, ordered alloys and semimetals, every crystal of over 24 atoms, and those with Pr, Nd or a noble gas.", "properties": {"work of separation": {"bar": "missed, with an error in a change of 1.18 J/m², against a bar of 0.45 and 1.44 for predicting no change", "least_change_taken_as_resolved": "1.45 J/m²"}, "contact potential": {"bar": "missed, with an error in a change of 0.41 eV, against a bar of 0.30 and 0.82 for predicting no change", "least_change_taken_as_resolved": "0.45 eV"}}}, "warnings": ["Nothing tests how far the two crystals would react in time, or whether this interface could be grown. Other faces, endings or oxygen contents can give very different values."], "substrate": {"formula": "SiTe2", "space_group": "P-3m1", "lattice_lengths_A": [3.786, 3.786, 6.783], "face": "(0001)", "cells_in_the_ending": 1, "outer_planes_before_relaxing": "Te, Si at 1.6 Å", "on_the_relaxed_bare_face": "each element's outermost atom lies at a depth of 0.0 Å for Te and 1.6 Å for Si", "bare_work_function_eV": 5.05}, "film": {"formula": "Pt", "space_group": "Fm-3m", "lattice_lengths_A": [3.935, 3.935, 3.935], "face": "(111)", "cells_in_the_ending": 1, "outer_planes_before_relaxing": "Pt, Pt at 2.3 Å", "note": "The lattice lengths are the unstrained crystal's, and the bare levels the strained film's.", "bare_work_function_eV": 5.86}, "fit": "13 cells of Pt(111) on 7 of SiTe₂(0001), with [4-1-3] along [5-4-10], in 86.9 Å² and 120 atoms; the film is strained by −0.2% and −0.2% in the plane and +0.4% along its normal", "values": {"work_of_separation_J_per_m2": 1.99, "shortest_distance_across_A": 2.52, "contact_potential_eV": 0.81}, "standard_errors": {}, "definitions": {"work_of_separation_J_per_m2": "The energy to part the interface into two relaxed slabs, with the film still strained.", "shortest_distance_across_A": "The shortest distance between an atom of the substrate and one of the film.", "contact_potential_eV": "The film's work function less the substrate's, on the bare faces that join."}, "search": ["the learned potential PET-MAD, with D3's dispersion, relaxed 32 placings, and has a work of separation of 1.95 J/m² for this one", "SiTe₂ ends, before relaxing and in one cell of its face, in Te, Si at 1.6 Å"], "other_endings": [], "bonding": "shortest distance across 2.52 Å (Pt–Te, the film's atom first); contacts within 1.17 times their covalent radii and 0.7 Å of both atoms' shortest: Pt–Te 18.4 per nm² at 2.52–3.18 Å", "structure": {"cell_A": [[-1.893, 9.836, 0.0], [-7.572, -6.557, 0.0], [0.0, 0.0, 38.4]], "symbols": "Te Si Te Te Si Te Te Si Te Te Si Te Te Si Te Te Si Te Te Si Te Te Si Te Te Si Te Te Si Te Te Si Te Te Si Te Te Si Te Te Si Te Pt Pt Pt Pt Pt Pt Pt Pt Pt Pt Pt Pt Pt Pt Pt Pt Pt Pt Pt Pt Pt Pt Pt Pt Pt Pt Pt Pt Pt Pt Pt Pt Pt Pt Pt Pt Pt Pt Pt Pt Pt Pt Pt Pt Pt Pt Pt Pt Pt Pt Pt Pt Pt Pt Pt Pt Pt Pt Pt Pt Pt Pt Pt Pt Pt Pt Pt Pt Pt Pt Pt Pt Pt Pt Pt Pt Pt Pt", "substrate_atoms": 42, "positions_from_the_learned_potential_A": [[-3.77, -2.19, 7.45], [-5.66, -3.28, 9.06], [-5.66, -1.1, 10.68], [-3.77, -2.15, 14.03], [-5.7, -3.3, 15.56], [-5.68, -1.09, 17.51], [-5.66, 1.08, 7.45], [-7.55, -0.0, 9.06], [-7.56, 2.18, 10.68], [-5.7, 1.1, 14.03], [-7.58, 0.05, 15.56], [-7.57, 2.27, 17.12], [-1.87, 1.08, 7.45], [-3.76, -0.0, 9.06], [-3.77, 2.18, 10.68], [-1.94, 1.09, 13.95], [-3.74, -0.0, 15.56], [-3.85, 2.23, 17.35], [-3.77, 4.36, 7.45], [-5.66, 3.28, 9.06], [-5.66, 5.46, 10.68], [-3.78, 4.37, 13.86], [-5.66, 3.34, 15.43], [-5.61, 5.51, 17.35], [-7.55, 4.36, 7.45], [-9.44, 3.28, 9.06], [-7.56, -4.38, 10.68], [-7.54, 4.42, 13.94], [-9.46, 3.28, 15.51], [-7.63, -4.41, 17.12], [-7.55, -2.19, 7.45], [-1.87, 3.28, 9.06], [-1.88, 5.46, 10.68], [-7.55, -2.21, 14.03], [-1.94, 3.27, 15.44], [-1.88, 5.4, 17.35], [-1.87, 7.64, 7.45], [-3.76, 6.55, 9.06], [-1.88, -1.1, 10.68], [-1.86, 7.61, 13.95], [-3.75, 6.52, 15.43], [-1.82, -1.12, 17.12], [-6.84, 1.44, 30.95], [-6.7, 3.04, 28.65], [-6.99, -0.16, 26.4], [-6.85, 1.45, 24.14], [-6.68, 3.06, 21.85], [-8.16, 2.37, 19.58], [-5.68, -1.08, 30.95], [-5.53, 0.52, 28.65], [-5.82, -2.68, 26.4], [-5.68, -1.08, 24.15], [-5.54, 0.54, 21.9], [-7.01, -0.14, 19.61], [-4.08, 1.19, 30.95], [-3.93, 2.79, 28.65], [-4.22, -0.41, 26.4], [-4.08, 1.19, 24.15], [-3.94, 2.82, 21.82], [-5.39, 2.11, 19.53], [-4.51, -3.6, 30.95], [-4.37, -2.01, 28.65], [-6.55, 4.63, 26.4], [-4.52, -3.61, 24.15], [-4.35, -2.02, 21.9], [-5.83, -2.7, 19.61], [-2.91, -1.33, 30.95], [-2.76, 0.26, 28.65], [-4.95, 6.9, 26.4], [-2.9, -1.34, 24.14], [-2.78, 0.27, 21.87], [-4.2, -0.4, 19.61], [-1.31, 0.94, 30.95], [-1.16, 2.53, 28.65], [-1.45, -0.66, 26.4], [-1.31, 0.93, 24.14], [-1.19, 2.54, 21.85], [-2.58, 1.85, 19.58], [-5.24, 3.71, 30.95], [-5.09, 5.31, 28.65], [-5.38, 2.11, 26.4], [-5.24, 3.71, 24.12], [-5.06, 5.3, 21.82], [-6.59, 4.61, 19.58], [-3.64, 5.98, 30.95], [-3.49, 7.58, 28.65], [-3.78, 4.38, 26.4], [-3.64, 5.97, 24.12], [-3.49, 7.55, 21.85], [-4.96, 6.91, 19.53], [-2.04, 8.25, 30.95], [-7.57, -6.55, 28.65], [-2.18, 6.65, 26.4], [-2.04, 8.25, 24.14], [-7.57, -6.55, 21.85], [-1.45, -0.66, 19.58], [-8.01, 3.97, 30.95], [-5.97, -4.28, 28.65], [-8.15, 2.36, 26.4], [-8.01, 3.96, 24.14], [-5.96, -4.27, 21.87], [-7.43, -4.95, 19.58], [-2.48, 3.46, 30.95], [-2.33, 5.06, 28.65], [-2.62, 1.86, 26.4], [-2.48, 3.46, 24.12], [-2.36, 5.03, 21.82], [-3.78, 4.38, 19.03], [-8.45, -0.83, 30.95], [-8.3, 0.77, 28.65], [-1.02, 4.13, 26.4], [-8.45, -0.83, 24.15], [-8.3, 0.75, 21.87], [-2.19, 6.69, 19.58], [-7.28, -3.35, 30.95], [-7.13, -1.75, 28.65], [-7.42, -4.95, 26.4], [-7.29, -3.36, 24.14], [-7.16, -1.77, 21.9], [-1.01, 4.13, 19.54]], "relaxed_positions_A": [[-3.77, -2.19, 7.45], [-5.66, -3.28, 9.06], [-5.66, -1.1, 10.68], [-3.77, -2.15, 14.12], [-5.65, -3.27, 15.7], [-5.67, -1.09, 17.5], [-5.66, 1.08, 7.45], [-7.55, -0.0, 9.06], [-7.56, 2.18, 10.68], [-5.69, 1.09, 14.12], [-7.57, -0.01, 15.7], [-7.57, 2.23, 17.21], [-1.87, 1.08, 7.45], [-3.76, -0.0, 9.06], [-3.77, 2.18, 10.68], [-1.93, 1.08, 14.08], [-3.78, 0.03, 15.71], [-3.83, 2.23, 17.4], [-3.77, 4.36, 7.45], [-5.66, 3.28, 9.06], [-5.66, 5.46, 10.68], [-3.78, 4.38, 14.01], [-5.66, 3.33, 15.56], [-5.63, 5.5, 17.39], [-7.55, 4.36, 7.45], [-9.44, 3.28, 9.06], [-7.56, -4.38, 10.68], [-7.55, 4.43, 14.08], [-9.45, 3.29, 15.64], [-7.59, -4.37, 17.22], [-7.55, -2.19, 7.45], [-1.87, 3.28, 9.06], [-1.88, 5.46, 10.68], [-7.54, -2.2, 14.11], [-1.93, 3.27, 15.55], [-1.88, 5.41, 17.38], [-1.87, 7.64, 7.45], [-3.76, 6.55, 9.06], [-1.88, -1.1, 10.68], [-1.84, 7.62, 14.08], [-3.74, 6.54, 15.57], [-1.85, -1.1, 17.21], [-6.86, 1.53, 31.0], [-6.72, 3.12, 28.7], [-7.01, -0.08, 26.45], [-6.86, 1.49, 24.2], [-6.69, 3.05, 21.93], [-8.14, 2.33, 19.66], [-5.7, -1.0, 31.0], [-5.55, 0.6, 28.7], [-5.84, -2.6, 26.45], [-5.69, -1.04, 24.2], [-5.54, 0.53, 21.96], [-6.99, -0.17, 19.67], [-4.1, 1.27, 31.0], [-3.95, 2.87, 28.7], [-4.24, -0.33, 26.45], [-4.08, 1.23, 24.2], [-3.94, 2.8, 21.93], [-5.37, 2.07, 19.6], [-4.54, -3.52, 31.0], [-4.39, -1.92, 28.7], [-6.57, 4.72, 26.45], [-4.53, -3.57, 24.2], [-4.35, -2.02, 21.96], [-5.82, -2.73, 19.65], [-2.93, -1.25, 31.0], [-2.78, 0.34, 28.7], [-4.97, 6.98, 26.45], [-2.92, -1.29, 24.2], [-2.78, 0.26, 21.95], [-4.19, -0.44, 19.68], [-1.33, 1.02, 31.0], [-1.18, 2.61, 28.7], [-1.47, -0.58, 26.45], [-1.31, 0.98, 24.19], [-1.17, 2.54, 21.93], [-2.58, 1.82, 19.65], [-5.26, 3.8, 31.0], [-5.11, 5.39, 28.7], [-5.41, 2.19, 26.45], [-5.26, 3.75, 24.2], [-5.07, 5.3, 21.93], [-6.55, 4.58, 19.64], [-3.66, 6.06, 31.0], [-3.51, 7.66, 28.7], [-3.8, 4.46, 26.45], [-3.65, 6.02, 24.2], [-3.49, 7.55, 21.93], [-4.94, 6.88, 19.6], [-2.06, 8.33, 31.0], [-7.59, -6.46, 28.7], [-2.2, 6.73, 26.45], [-2.05, 8.29, 24.19], [-7.57, -6.54, 21.92], [-1.43, -0.69, 19.67], [-8.03, 4.05, 31.0], [-5.99, -4.19, 28.7], [-8.17, 2.45, 26.45], [-8.02, 4.0, 24.18], [-5.96, -4.26, 21.93], [-7.41, -5.0, 19.66], [-2.5, 3.54, 31.0], [-2.35, 5.14, 28.7], [-2.64, 1.94, 26.45], [-2.48, 3.5, 24.2], [-2.34, 5.03, 21.93], [-3.76, 4.34, 19.43], [-8.47, -0.74, 31.0], [-8.32, 0.85, 28.7], [-1.04, 4.21, 26.45], [-8.46, -0.78, 24.2], [-8.3, 0.76, 21.94], [-2.17, 6.64, 19.64], [-7.3, -3.27, 31.0], [-7.15, -1.67, 28.7], [-7.44, -4.87, 26.45], [-7.29, -3.32, 24.2], [-7.14, -1.76, 21.95], [-1.0, 4.09, 19.58]], "largest_force_eV_per_A": 0.046}, "run_times": ["structure search with the learned potential PET-MAD and D3 (120 atoms): 207 s on 16 vCPUs (AMD EPYC).", "r²SCAN+rVV10 relaxation of a slab in our DFT code, 3 runs (42 to 120 atoms): 40 to 414 s each on 16 vCPUs (AMD EPYC).", "r²SCAN+rVV10 single point of a slab in our DFT code, 3 runs (42 to 120 atoms): 39 to 454 s each on 16 vCPUs (AMD EPYC)."]}